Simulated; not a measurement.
{"formula": "C10H18O3", "space_group": "P-1", "property": "orbital make-up of the electronic states", "method": {"name": "r²SCAN+rVV10, with Löwdin's projections of the states", "program": "our DFT code", "known_error": "In our tests on 61 crystals, our DFT code and VASP agreed within 0.05 eV on a centre and 1 point on a share nine times in ten, but another choice of orbitals often changes a share by 10 to 60% of itself, and typically moves a centre by 0.1 eV, or by 0.3 for an early metal's d and 0.7 for a metal's p."}, "notes": ["Our DFT code projects the states on free atoms' orbitals, made orthogonal by Löwdin's method, and our own script averages over energy, so counts and shares are approximate.", "A shell's centre is the mean energy of the middle 80% of its filled states, over all its element's atoms, and its marks are the means around their 10% and 90% points. Its count includes its share of the bonds, so a formally empty shell has one too.", "Energies are from the valence-band top, and states are counted down to −12 eV. A shell may have gaps between its marks, so its centre is a mean and needn't be a level. Weight in a distant band can pull a mark far out, and the centre too.", "The shares of the highest filled and the lowest empty state are means over any states that are degenerate with them. Those within 0.3 eV can differ, since a flatter band nearby can outweigh that state.", "The rest of the states lies in shells that aren't named, such as most elements' outer s, or in no orbital, as between the atoms.", "The remaining notes are on the crystal's structure and ground state.", "In a crystal of molecules, the gap in r²SCAN+rVV10 was typically 35 to 45% narrower than by G₀W₀ in our tests."], "caution": "Some of these results are doubtful; see the notes after them.", "values": {"filled_shells": {"C 2p": {"electrons_per_atom": 2.9, "centre_eV": -3.52, "lower_mark_eV": -7.9, "upper_mark_eV": -0.9}, "H 1s": {"electrons_per_atom": 0.7, "centre_eV": -4.48, "lower_mark_eV": -10.5, "upper_mark_eV": -1.2}, "O 2p": {"electrons_per_atom": 4.7, "centre_eV": -3.3, "lower_mark_eV": -7.9, "upper_mark_eV": -0.2}}, "shares_within_0.3_eV_of_the_valence_band_top_percent": {"O 2p": 68, "C 2p": 23, "H 1s": 7, "the rest": 2}, "shares_within_0.3_eV_of_the_conduction_band_bottom_percent": {"C 2p": 55, "O 2p": 32, "H 1s": 6, "the rest": 7}, "shares_of_the_highest_filled_state_percent": {"O 2p": 73, "C 2p": 20, "H 1s": 5, "the rest": 2}, "shares_of_the_lowest_empty_state_percent": {"C 2p": 53, "O 2p": 31, "H 1s": 8, "the rest": 8}}, "structure": {"cell": {"a": 5.62, "b": 6.119, "c": 15.518, "alpha": 88.33, "beta": 92.39, "gamma": 63.1}, "sites": [["C", "2i", 0.011, 0.293, 0.4166], ["C", "2i", 0.1954, 0.5861, 0.7381], ["C", "2i", 0.2361, 0.6164, 0.643], ["C", "2i", 0.2398, 0.8667, 0.0974], ["C", "2i", 0.2814, 0.4143, 0.9201], ["C", "2i", 0.3529, 0.7104, 0.2972], ["C", "2i", 0.4092, 0.0523, 0.8284], ["C", "2i", 0.4555, 0.3635, 0.6224], ["C", "2i", 0.4777, 0.4207, 0.7793], ["C", "2i", 0.4813, 0.2536, 0.8566], ["H", "2i", 0.0647, 0.4985, 0.7438], ["H", "2i", 0.0997, 0.7614, 0.7682], ["H", "2i", 0.1241, 0.2369, 0.5381], ["H", "2i", 0.0753, 0.4922, 0.8929], ["H", "2i", 0.0895, 0.9866, 0.1395], ["H", "2i", 0.1802, 0.7288, 0.0762], ["H", "2i", 0.2155, 0.1274, 0.7923], ["H", "2i", 0.2346, 0.9787, 0.0404], ["H", "2i", 0.2017, 0.6487, 0.3083], ["H", "2i", 0.3223, 0.7437, 0.6336], ["H", "2i", 0.2947, 0.3075, 0.9795], ["H", "2i", 0.3222, 0.5665, 0.9376], ["H", "2i", 0.2492, 0.9097, 0.2871], ["H", "2i", 0.3994, 0.9469, 0.8852], ["H", "2i", 0.4832, 0.0347, 0.6099], ["H", "2i", 0.4416, 0.0757, 0.2123], ["H", "2i", 0.4492, 0.6318, 0.4369], ["H", "2i", 0.5577, 0.5401, 0.8056], ["O", "2i", 0.0379, 0.7265, 0.5022], ["O", "2i", 0.2332, 0.2451, 0.3923], ["O", "2i", 0.3354, 0.1995, 0.6142]], "relaxed_in": "r²SCAN+rVV10", "starting_structure": "a measured one from the Crystallography Open Database"}, "ground_state": {"method": "r²SCAN+rVV10", "program": "our DFT code", "energy_above_hull_meV_per_atom": 88, "magnetic_order": "none"}, "notes_on_the_results": {"notes": ["What a shell has below the lowest energy that is counted, as in the 2s bands of N, O and F, is left out, so its count can be short. That limit may run through a band here, so the marks and centres of H 1s may depend on it.", "The remaining notes are on the crystal's structure and ground state.", "Its volume ends 8% smaller than in the measured structure from which it began. The calculation leaves out thermal and zero-point expansion."]}, "run_times": {"this_property": ["Our DFT code, r²SCAN+rVV10 single point with density of states (62 atoms, 75 k-points, 440-point k-mesh for the density of states): 1.7 min on 16 vCPUs (AMD EPYC)."]}}